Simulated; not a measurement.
{"formula": "Ni3IrTe8", "space_group": "C2/m", "property": "one free layer's structure and bands, and the energy to peel it off the crystal", "method": {"name": "r²SCAN+rVV10", "program": "dft", "known_error": "In our tests its exfoliation energies lay within the wide scatter of measurements for three crystals and 35% under the one measurement for a fourth, and of gapless layers only graphene has been compared, whose work function it put 0.3 eV too low."}, "notes": ["Energies are for each Å² that the layer has in the crystal.", "The layer's values leave out spin–orbit coupling.", "The shortest contact between the crystal's layers is Te–Te.", "The layer was relaxed with about 14 Å of vacuum between its images, keeping its symmetry, and wasn't tested for distortions or unstable vibrations. Its cell is converged to about 0.3% by its stress, with any steps made between relaxations in fixed cells.", "The space group and the ground state are the bulk crystal's, as are the sizes of the errors in the later notes, though their warnings about the method hold for the layer too."], "values": {"exfoliation_energy_meV_per_Å2": 35.8, "exfoliation_energy_meV_per_atom": 156, "layer_band_gap_eV": 0.0, "layer_states_at_fermi_level_per_eV_per_atom": 0.2, "layer_work_function_eV": 4.84, "layer_magnetic_order": "none", "layer_thickness_between_outermost_nuclei_Å": 2.81, "layer_strain_when_freed_percent": {"least": -3.2, "greatest": -3.1}, "layer_spacing_in_the_crystal_Å": 5.31, "shortest_contact_between_layers_Å": 3.45}, "structure": {"free_layer": {"layer_group_in_its_standard_setting": "p-3m1", "cell": {"a": 7.537, "b": 7.537, "gamma": 120.0}, "columns": ["element", "x", "y", "height_Å"], "atoms": [["Ni", 0.0, 0.5, 0.0], ["Ni", 0.5, 0.0, 0.0], ["Ni", 0.5, 0.5, 0.0], ["Ir", 0.0, 0.0, 0.0], ["Te", 0.3409, 0.1704, -1.405], ["Te", 0.8296, 0.1704, -1.405], ["Te", 0.8296, 0.6591, -1.405], ["Te", 0.3333, 0.6667, -1.332], ["Te", 0.6667, 0.3333, 1.332], ["Te", 0.1704, 0.3409, 1.405], ["Te", 0.1704, 0.8296, 1.405], ["Te", 0.6591, 0.8296, 1.405]], "relaxed_in": "r²SCAN+rVV10"}, "bulk_crystal": {"cell": {"a": 10.622, "b": 7.783, "c": 8.548, "beta": 127.95}, "sites": [["Ni", "2a", 0, 0, 0], ["Ni", "4f", 0.25, 0.25, 0.5], ["Ir", "2b", 0, 0.5, 0], ["Te", "4i", 0.0487, 0, 0.3346], ["Te", "4i", 0.4499, 0, 0.6584], ["Te", "8j", 0.2084, 0.246, 0.1655]], "relaxed_in": "r²SCAN+rVV10", "starting_structure": "a calculated one from the Alexandria database"}}, "ground_state": {"method": "r²SCAN+rVV10", "program": "dft", "energy_above_hull_meV_per_atom": 5, "magnetic_order": "none"}, "run_times": {"this_property": ["r²SCAN+rVV10 single point, 14 runs (12 atoms): from 6 s (49 k-points, cell with vacuum) to 41 s (637 k-points) on 16 vCPUs, summing to 4.9 min.", "r²SCAN+rVV10 single point (12 atoms, 64 k-points, cell with vacuum): 28 s on 4 vCPUs (Intel Xeon).", "r²SCAN+rVV10 relaxation in a fixed cell, 8 runs (12 atoms, 49 k-points, cell with vacuum): from 9 s (4 steps) to 19 s (5 steps) on 16 vCPUs, summing to 1.8 min.", "r²SCAN+rVV10 single point with band energies (12 atoms, 64 k-points, bands at 50 k-points, cell with vacuum): 13 s on 16 vCPUs (AMD EPYC).", "Together these used 1.9 vCPU-hours."]}}